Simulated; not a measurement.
{"formula": "NiRh9Pt2", "space_group": "P4/mmm", "property": "Bader charges", "method": {"name": "r²SCAN, with Bader's analysis of the density", "program": "our DFT code", "known_error": "In our tests on over 100 crystals, our DFT code's and VASP's mean charges of an element differed by 0.01 e in the median, and by about 0.3 e at most, in perchlorates, where our DFT code's match a calculation with all the electrons."}, "notes": ["Sites are numbered by element in the order of the structure's list, and are given only where an element's atoms differ by 0.05 e or more.", "A Bader charge is not an oxidation state: in a salt it's usually smaller, and in an alloy it also counts how the atoms share the space.", "Our own script averages the atoms' charges, and gives any maximum of the density on a bond between two like atoms of a non-metal or metalloid to those atoms.", "Electrons between the atoms, as in an electride, count as an atom's unless the density has a maximum there.", "The values leave out spin–orbit coupling.", "The remaining notes are on the crystal's structure and ground state.", "r²SCAN can give a metal moments that are too large, or that the real one lacks, and can choose the wrong order."], "caution": "The crystal's structure or ground state is in some doubt; see the notes after the results.", "structure": {"cell": {"a": 3.811, "c": 11.4}, "sites": [["Ni", "1a", 0, 0, 0], ["Rh", "1c", 0.5, 0.5, 0], ["Rh", "2e", 0, 0.5, 0.5], ["Rh", "2h", 0.5, 0.5, 0.3309], ["Rh", "4i", 0, 0.5, 0.1608], ["Pt", "2g", 0, 0, 0.3313]], "relaxed_in": "r²SCAN", "starting_structure": "a calculated one from the Alexandria database"}, "values": {"mean_charges_e": {"Ni": 0.27, "Rh": 0.04, "Pt": -0.3}, "charges_of_unlike_sites_e": {"Rh1": -0.06, "Rh2": 0.11, "Rh3": 0.09, "Rh4": 0.0}, "mean_basin_volumes_Å3": {"Ni": 10.4, "Rh": 13.8, "Pt": 15.7}}, "ground_state": {"method": "r²SCAN", "program": "our DFT code", "energy_above_hull_meV_per_atom": 33, "magnetic_order": "ferromagnetic", "kind_of_order_is_decided_in_this_method": false}, "notes_on_the_results": {"notes": ["The remaining notes are on the crystal's structure and ground state.", "The magnetic order is undecided, since the lowest states are too close to rank with confidence."]}, "run_times": {"this_property": ["Our DFT code, r²SCAN single point with Bader charges (12 atoms, 648 k-points, spin-polarised): 67 s on 16 vCPUs (Intel Xeon)."]}}